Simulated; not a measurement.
{"fragment": "W(CH3)Cl5", "formula": "WCH3Cl5", "face": "W(110)", "about": "Part of a network of reactions for the thermal atomic layer deposition of W on itself. The slab was cut from the crystal at rev-vdW-DF2's lattice (a = 3.172 Å), and is 6.7 Å thick, with its lowest 50% of atoms held. In rev-vdW-DF2's tests of this slab with Cl, CO and an adatom, a finer k-mesh than the energies' moved an energy of adsorption by up to 0.04 eV (2.1%), a wider cell (where the site was the same) by 0.010 eV (0.5%), and more held layers by 0.02 eV (0.8%), where the percentages are of those energies' mean size.", "method": "Plane-wave PAW DFT. rev-vdW-DF2 made the structures and vibrations, from starts that learned potentials proposed, and r²SCAN+rVV10, optB88-vdW and RPBE are single points on those structures. optB88-vdW is close kin to rev-vdW-DF2, so their agreement shows little, and RPBE has no dispersion, so it binds large fragments too weakly. A star marks what is adsorbed. Each fragment is alone in its cell on a clean face, where a film that grows is crowded and rough. Energies are electronic, with no zero-point energy unless they say so. The slab is W64, with its lowest 32 atoms held, in a cell of 1.14 nm² by 25 Å, with a dipole correction. Its k-mesh is 3×3 for structures and 3×3 for energies, which are extrapolated from a Gaussian smearing of 0.2 eV. Each energy had a search for lower electronic states. rev-vdW-DF2's also tested for a magnet, and the other methods have spin only where it found one. Free molecules and solids were relaxed in rev-vdW-DF2 too, in cells and meshes of their own, and each method has one cutoff for them and the slab. Atoms count as bonded within 1.22 times the sum of their covalent radii plus 0.1 Å, and hollows of different stacking aren't told apart. Wavenumbers are with the slab held still, so by the reduced mass the stretch of a bond to one of its atoms is too low, by up to about half where that atom is much the lighter.", "search": "The learned potential PET-MAD relaxed 112 starts, which were made by docking it at random sites. It then tried 96 changes to the lowest. Another learned potential relaxed 144 more starts. DFT relaxed 5 of the proposed structures.", "known_errors": ["Against 9 binding energies of H, O and small molecules on Ru, Rh and Ir, derived from measurements, the mean absolute error was 0.33 eV (29% of the mean size) in rev-vdW-DF2, 0.49 (43%) in r²SCAN+rVV10, 0.33 (29%) in optB88-vdW and 0.29 (25%) in RPBE. In rev-vdW-DF2, all of them were too strong. RPBE's error is mostly that of NH₃ and two alkanes, which it binds too weakly or not at all. In rev-vdW-DF2, 7 differences between them of over 0.2 eV (0.61 on average) were 25% off, and 100% had the right sign. So rev-vdW-DF2 missed our pass mark (0.2 eV and 25%, with differences under 50% off and 85% right in sign). Trends between faces are barely tested. No measured case had a halogen, a precursor or a large ligand, or was on Mo or a compound.", "In all 26 whole reactions that were checked against tabulated enthalpies (of metal halides, carbonyls and RuO₄), all four methods put the way from the gaseous precursor to the film too far uphill, by a mean 1.6 to 1.9 eV a molecule (47% to 57% of the mean size). Their spread doesn't show this error, and how it's shared among the steps is unknown.", "A random 75 early fragments were searched again, about three times as hard and from another seed. In rev-vdW-DF2 that found a state over 0.1 eV lower (3% of a mean formation energy) in 6 of them, by at most 0.8 eV. The larger ones among them had had about 50 to 65 starts on PET-MAD, where later ones have 112."], "first_starts_that_became_something_else_on_PET-MAD": {"W(CH3)Cl3* + 2 Cl*": 67, "W(CH3)Cl2* + 3 Cl*": 19, "W(CH3)Cl4* + Cl*": 11, "W(CH3)Cl* + 4 Cl*": 8, "others": 1}, "formation_energy_eV": {"reaction": "W(solid) + CH4(g) + 5 HCl(g) → W(CH3)Cl5* + 3 H2(g)", "rev-vdW-DF2": -3.35, "r²SCAN+rVV10": -3.77, "optB88-vdW": -3.67, "RPBE": -0.81, "range": "2.96 eV, 102% of their mean size (0.42 eV without RPBE)", "signs": "agree"}, "in_rev-vdW-DF2": {"bonded": "W to 1 W; C to 1 W; H to 1 W; Cl to 2 W (×2); Cl to 1 W", "bonds_to_the_slab_Å": {"W1–W(s)": [3.2], "C2–W(s)": [2.67], "H5–W(s)": [2.12], "Cl7–W(s)": [2.47, 2.58], "Cl8–W(s)": [2.5], "Cl10–W(s)": [2.47, 2.58]}, "own_bonds_Å": {"W1–C2": 2.12, "C2–H5": 1.14, "W1–Cl6": 2.31, "W1–Cl7": 2.61, "W1–Cl8": 2.46, "W1–Cl9": 2.31, "W1–Cl10": 2.61}, "bader_charge_e": -1.4, "bader_charges_e": {"W1": 1.67, "C2": -0.46, "Cl6": -0.46, "Cl7": -0.58, "Cl8": -0.56, "Cl9": -0.47, "Cl10": -0.58}, "work_function_eV": {"clean": 5.02, "with_it": 5.3}, "d_band_centre_of_the_bonded_atoms_when_clean_eV": 0.0, "moment_of_the_cell_μB": 0.64, "largest_move_of_a_slab_atom_Å": 0.13, "wavenumbers_cm-1": "18 35 37 70 83 98 110 144 150 162 176 183 192 203 227 254 287 288 327 342 364 486 581 697 1092 1305 1417 2443 2716 2907", "poses_and_their_eV_above_it_on_the_structures_mesh": [["W to 1 W; C to 1 W; H to 1 W; Cl to 2 W (×2); Cl to 1 W", 0.0], ["Cl to 2 W (×2); Cl to 1 W", 0.38]], "structure_Å": "W1 0.00 0.00 3.19; C2 2.06 -0.13 2.68; H3 2.37 -1.11 2.25; H4 2.64 -0.01 3.62; H5 2.45 0.75 2.06; Cl6 0.18 -1.56 4.88; Cl7 0.31 2.34 2.08; Cl8 -2.38 0.14 2.58; Cl9 -0.14 1.55 4.89; Cl10 -0.37 -2.33 2.08; W(s) -0.02 0.00 -0.01; W(s) 2.72 -0.03 0.10; W(s) 1.84 2.60 0.02; W(s) -0.97 2.64 -0.01; W(s) -2.77 0.03 0.12; W(s) -1.90 -2.59 0.02; W(s) 0.92 -2.65 -0.01"}, "doubts": ["Some of these results are doubtful; see the notes after them."], "notes_on_the_results": {"doubts": ["In DFT 3 of its 5 starts didn't stay whole, and the lowest of those became W(CH3)Cl* + 4 Cl*, so this minimum may be a high and short-lived one, whose energy is no guide to how strongly the face binds it."]}, "run_times": ["a search for a fragment's poses with the learned potential PET-MAD (74 atoms): 671 s on 16 vCPUs (Intel Xeon).", "relaxations with a learned potential, and not DFT (74 atoms): 32 s on one shared H100.", "rev-vdW-DF2 relaxation of a slab, 7 runs (64 to 74 atoms): 78 to 9,937 s each on 16 vCPUs (AMD EPYC, Intel Xeon).", "rev-vdW-DF2 single point on a slab, with a search for lower electronic states, 3 runs (64 to 74 atoms): 122 to 507 s each on 16 vCPUs (AMD EPYC, Intel Xeon).", "r²SCAN+rVV10 single point on a slab, with a search for lower electronic states, 2 runs (64 to 74 atoms): 151 to 720 s each on 16 vCPUs (AMD EPYC, Intel Xeon).", "optB88-vdW single point on a slab, with a search for lower electronic states, 2 runs (64 to 74 atoms): 45 to 271 s each on 16 vCPUs (AMD EPYC).", "RPBE single point on a slab, with a search for lower electronic states, 2 runs (64 to 74 atoms): 29 to 478 s each on 16 vCPUs (AMD EPYC, Intel Xeon).", "rev-vdW-DF2 force constants of an adsorbate by finite differences in the DFT code, 2 runs (74 atoms): 1,616 to 2,933 s each on 16 vCPUs (AMD EPYC, Intel Xeon)."]}